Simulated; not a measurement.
{"formula": "CePdAsO", "space_group": "P4/nmm", "property": "band gap", "method": {"name": "HSE06, without phonons or spin–orbit coupling", "program": "dft", "known_error": "In our tests HSE06 left no gap in two magnets that are measured to have one of about 1 eV or more."}, "notes": ["The calculation keeps the crystal's symmetry, so it could miss a gap that needs orbitals or charges to order, or atoms to pair.", "The remaining notes are on the crystal's structure and ground state.", "r²SCAN leaves the 4f electron of trivalent Ce at the Fermi level, which can make an insulator a metal. A partly filled 4f shell has several states in r²SCAN, and a calculation can end in one that is up to 0.1 eV per atom above the lowest.", "r²SCAN can give a metal moments that are too large, or that the real one lacks, and can choose the wrong order."], "caution": "The crystal's structure or ground state is in some doubt; see the notes after the results.", "structure": {"origin_choice": 2, "cell": {"a": 4.128, "c": 8.323}, "sites": [["Ce", "2c", 0.25, 0.25, 0.3602], ["Pd", "2a", 0.75, 0.25, 0], ["As", "2c", 0.25, 0.25, 0.8318], ["O", "2b", 0.75, 0.25, 0.5]], "relaxed_in": "r²SCAN", "starting_structure": "a calculated one, made by putting other elements into a structure from the Materials Project or the Crystallography Open Database and relaxing it with the learned potential PET-OMat"}, "values": {"band_gap_eV": 0.0, "sizes_of_the_largest_moments_within_atomic_spheres_μB": {"Ce": 0.91}}, "ground_state": {"method": "r²SCAN", "program": "dft", "energy_above_hull_meV_per_atom": 0, "band_gap_eV": 0.0, "magnetic_order": "antiferromagnetic"}, "notes_on_the_results": {"notes": ["The remaining notes are on the crystal's structure and ground state.", "In its magnetic order, a distortion strains the crystal by up to 0.3%, which is averaged out in the structure that is given."]}, "run_times": {"this_property": ["HSE06 single point with band energies (16 atoms, 72 k-points, bands at 14 k-points, spin-polarised): 1.7 h on 16 vCPUs (Intel Xeon).", "HSE06 single point with band energies (16 atoms, 72 k-points, bands at 14 k-points, spin-polarised): 30 min on 32 vCPUs (Intel Xeon).", "PBEsol+U single point, 2 runs (16 atoms, 8 k-points, spin-polarised): 32 s to 6.1 min each on 4 vCPUs (Intel Xeon).", "PBEsol+U search for the lowest filling of the orbitals (16 atoms, 8 k-points, spin-polarised, light settings): 44 s on 4 vCPUs (Intel Xeon).", "Together these used 44 vCPU-hours."]}}